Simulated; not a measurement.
{"formula": "Bi2O2(SO4)", "space_group": "C2/c", "property": "large polarons", "method": {"name": "r²SCAN, by Fröhlich's model and Feynman's solution of it, from the band masses, the Born charges and the vibrations at Γ", "program": "dft", "known_error": "In our tests on six simple semiconductors and halides, the electrons' coupling lay within 20% of the value that follows from measurements in five (listed by Devreese, arXiv:cond-mat/0004497) and was half of it in CuCl (whose measured phonon we took from memory), and holes, edges of d or f bands and compounds of Pb, Bi or Po weren't tested."}, "notes": ["Spin–orbit coupling is left out. Where an edge is made of the levels of Bi, other than s levels, it can change that carrier's mass severalfold, and the other values change with the mass.", "Masses are in electron masses, at the polar phonons' energy from each band edge, and α is the Fröhlich coupling. The model leaves out short-range forces, which can trap a carrier whatever its α.", "Here k is in the reciprocal vectors of the cell that is given.", "The remaining notes are on the crystal's structure and ground state.", "With spin–orbit coupling a gap in r²SCAN is usually too narrow, so it needn't be nearer the real one than the gap without."], "values": {"electron_frohlich_coupling": 2.4, "electron_polaron_binding_meV": 122, "electron_polaron_mass_m_e": 0.96, "hole_frohlich_coupling": 4.16, "hole_polaron_binding_meV": 218, "hole_polaron_mass_m_e": null, "mean_longitudinal_polar_phonon_meV": 50}, "structure": {"cell": {"a": 14.228, "b": 4.229, "c": 8.189, "beta": 106.65}, "sites": [["Bi", "8f", 0.1678, -0.0116, 0.0835], ["S", "4e", 0, 0.45, 0.25], ["O", "8f", 0.0084, 0.2461, 0.4006], ["O", "8f", 0.09, 0.3559, 0.7825], ["O", "8f", 0.2481, 0.4734, 0.6221]], "relaxed_in": "r²SCAN", "starting_structure": "a calculated one from the Open Quantum Materials Database"}, "ground_state": {"method": "r²SCAN", "program": "dft", "energy_above_hull_meV_per_atom": 0, "magnetic_order": "none"}, "notes_on_the_results": {"notes": ["ε∞ is 4.84 and ε₀ is 39.7, and 1/ε∞ − 1/ε₀, as a mean over directions, is 0.180. The longitudinal polar modes that screen most lie between 21 and 141 meV. One mean stands for them only roughly.", "Electrons, at Γ: the conductivity mass is 0.58, and α uses ⟨√m⟩² = 0.59. Summed over the polar modes, α is 2.40, and with a mean phonon of 49 meV the length √(ħ/2mω) is 11.5 Å. The polaron is bound by 122 meV, and its mass is 0.96. Another valley at the zone-boundary point k = (1, 0, 0), 0.09 eV further from the gap, is left out.", "Holes, at the zone-boundary point k = (0.5, 0.5, 0): the conductivity mass is 1.7, and α uses ⟨√m⟩² = 1.8. Summed over the polar modes, α is 4.16, and with a mean phonon of 49 meV the length √(ħ/2mω) is 6.6 Å. The polaron is bound by 218 meV, and its mass is 5.7. With the band's anisotropy, the coupling adds to the polaron's mass, to first order, as α = 5.09 would in a round band. By direction and band, the masses run from about 0.72 to 7.0 or more, so one mass stands for them only roughly. The band is no ellipsoid, and by a rough estimate its warping could change the polaron's mass by over a fifth. So the polaron's mass counts as no value.", "Each band within 0.12 eV of an edge is calculated out to 0.4 Å⁻¹ from it, and interpolated smoothly between the calculated directions. The conductivity mass is from the carriers' mean squared speed in those bands, by Boltzmann's weights. Their kT is set to two fifths of the phonons' energy, so that a parabolic band's current would be carried at that energy.", "For the coupling and the range of masses, a band is taken as a parabola in each direction, which understates α and the polaron's mass where it flattens further out. Where it doesn't reach the phonons' energy, the parabola is fitted where it comes nearest to that, and is rough. In the coupling, a split-off band counts by its Boltzmann factor at 300 K, or is left out if it's over 0.04 eV away and flat in some direction. A polaron's mass is the conductivity mass times the factor that Feynman's whole solution gives for the ellipsoid that best fits its band.", "The remaining notes are on the crystal's structure and ground state.", "Without spin–orbit coupling, a wide gap in r²SCAN of an oxide of Bi is typically within about 10% of the measured edge of absorption."]}, "run_times": {"this_property": ["r²SCAN DFPT Γ-point phonons, permittivity and Born charges with their ground state (18 atoms, 36 k-points, 240-point k-mesh for the field's response in a reduced basis): 7.8 min on 16 vCPUs (Intel Xeon).", "r²SCAN single point with band energies, 2 runs (18 atoms, 36 k-points): 10 s (bands at 189 k-points) and 12 s (bands at 105 k-points) on 16 vCPUs.", "r²SCAN single point with band energies, 3 runs (18 atoms, 36 k-points, bands at 5 k-points): 12 to 16 s each on 4 vCPUs (Intel Xeon), summing to 42 s.", "Together these used 2.2 vCPU-hours."]}}